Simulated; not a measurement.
{"formula": "TlBiS2", "space_group": "R-3m", "property": "point defect", "of": {"defect": "interstitial S"}, "method": {"name": "DD-RSH-CAM supercell at one k-point, with the atoms held where r²SCAN+rVV10 left them after a search in PBEsol, and corrected for its size", "program": "VASP 6.6.1, with our DFT code for the band gap and the permittivities, and pydefect 0.10.1 for the correction"}, "notes": ["Charges from +4 to −2 were calculated, in a supercell of 48 atoms whose images lie 11.3 Å apart. There, at one mean-value k-point, away from Γ, VASP relaxed 23 defect structures with PBEsol, and then, with r²SCAN+rVV10, the best at each charge that the defect held. A relaxation stops, often at its first step in the second functional, once it is predicted to gain under 4 meV more in the first or 8 meV in the second, and that gain is counted. One that runs out of steps may have up to 50 meV left. The size correction (after Kumagai and Oba) uses a static permittivity of 63 to 101 by axis.", "VASP then ran DD-RSH-CAM on four of the defect's structures and on the perfect cell, with the atoms held. Those are the states that were stable in r²SCAN or might become so, and the hybrid hasn't tested any other charge. The valence-band top is the perfect cell's highest level, moved by r²SCAN's step from its k-point to the true top, and the gap of 0.7 eV is DD-RSH-CAM's by our DFT code. These values leave out spin–orbit coupling, which narrows the ground state's gap by 0.52 eV. DD-RSH-CAM's share of exact exchange falls from 100% at short range to 8% at long range, which is the inverse of the crystal's electronic permittivity, and is half way between at 0.4 Å.", "Only its likeliest places were calculated, so a lower one may have been missed. Only the nearest neighbours are listed, so longer bonds may be left out.", "The remaining notes are on the crystal's structure and ground state.", "The ground state's two gaps alone don't show whether spin–orbit coupling has inverted the bands.", "Without spin–orbit coupling, the gap in r²SCAN+rVV10 of a compound of Pb, Bi or Po can be far wider than the real one, as it is in PbTe and Bi₂Te₃.", "With spin–orbit coupling a gap in r²SCAN+rVV10 is usually too narrow, unless the bands are inverted, so it needn't be nearer the real one than the gap without."], "caution": "Some of these results are doubtful; see the notes after them.", "values": {"host_band_gap_eV": 0.68, "stable_charges": [0], "transition_levels": []}, "structure": {"cell": {"a": 4.095, "c": 22.098}, "sites": [["Tl", "3a", 0, 0, 0], ["Bi", "3b", 0, 0, 0.5], ["S", "6c", 0, 0, 0.2376]], "relaxed_in": "r²SCAN+rVV10", "starting_structure": "a measured one from the Crystallography Open Database"}, "ground_state": {"method": "r²SCAN+rVV10", "program": "our DFT code", "energy_above_hull_meV_per_atom": 0, "magnetic_order": "none"}, "notes_on_the_results": {"notes": ["The defect is neutral at every Fermi level, with no level found in the gap. No positive state was found to be stable in the gap (though the crossing (+1/0) lies only 0.10 eV inside the valence band). No negative state was found to be stable in the gap (though the crossing (0/−2) lies only 0.22 eV inside the conduction band).", "Counting from the valence-band top, the study from r²SCAN+rVV10's energies, in HSE06's gap of 0.8 eV, has no level in the gap.", "At a charge of 0, it has 1 S at 2.11 Å.", "Not every starting structure settled in the search for a distortion that traps a hole at a charge of −2, so a lower state at a charge of −1 may have been missed."], "on_the_method": {"known_error": "This sort of defect wasn't checked systematically, but donors' levels deeper than 0.1 eV were 0.4 eV from measured ones on average, and anion vacancies' 0.2 eV."}}, "run_times": {"this_property": ["Our DFT code, r²SCAN DFPT permittivity and Born charges with their ground state (4 atoms, 392 k-points, further k-points of its own for the field's response): 15 s on 16 vCPUs (AMD EPYC).", "Our DFT code, RPA@r²SCAN dielectric matrix at one q-point with its ground state (4 atoms, 4 k-points, 960 empty bands, 150 eV screening cutoff): 5 s on 16 vCPUs (Intel Xeon).", "Our DFT code, DD-RSH-CAM single point (4 atoms, 196 k-points): 25 s on 16 vCPUs (Intel Xeon).", "Our DFT code, DD-RSH-CAM's screened stand-in single point with band energies (4 atoms, 196 k-points, bands at 1 k-point): 29 s on 16 vCPUs (AMD EPYC).", "Our DFT code, r²SCAN single point, 2 runs (4 atoms): 3 s (100 k-points) and 3 s (392 k-points) on 4 vCPUs (AMD EPYC).", "Our DFT code, r²SCAN single point with band energies, 2 runs (4 atoms, 256 k-points): 3 s (bands at 14 k-points) and 5 s (bands at 150 k-points) on 4 vCPUs (AMD EPYC).", "Our DFT code, HSE06 single point with band energies (4 atoms, 196 k-points, bands at 1 k-point): 44 s on 16 vCPUs (Intel Xeon).", "Our DFT code, r²SCAN single point with band energies (4 atoms, 196 k-points, bands at 4 k-points): 7 s on 4 vCPUs (Intel Xeon).", "Our DFT code, r²SCAN DFPT Γ-point phonons, permittivity and Born charges with their ground state (4 atoms, 392 k-points, further k-points of its own for the field's response): 30 s on 16 vCPUs (Intel Xeon).", "Our DFT code, r²SCAN DFPT Γ-point phonons with their ground state (4 atoms, 1,728 k-points): 38 s on 16 vCPUs (Intel Xeon).", "pydefect, finite-size charge corrections, 27 runs: 2 to 6 s each on 4 vCPUs, summing to 83 s.", "Its runs, timed or not, include those on the perfect crystal, and the semilocal search for the defect's structures."]}}